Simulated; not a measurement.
{"film": "organosilicate glass (SiCOH) with two methyl groups to three Si", "gas": "H₂O", "bond": "Si–O", "reaction": "Si–O + H₂O → Si–OH + H–O", "method": "Plane-wave PAW DFT in VASP 6.6.1, at Γ, in fixed periodic cells with one molecule and no spin. The learned potential PET-MAD, with D3(BJ), proposed paths from each bond's roomiest sides, chose the bonds that DFT repeats, and chose the optimiser's steps. r²SCAN+rVV10 converged every minimum and saddle on its own forces at 400 eV, and relaxed down both sides of each saddle. Vibrations, and the energies that an outcome or a doubt quotes, are also at those settings. The other energies are single points at those structures, at 600 eV and with harder PAW datasets for most non-metals, in r²SCAN+rVV10, r²SCAN, rev-vdW-DF2 and PBE0-D3(BJ), of which the last three may prefer other structures. The top and the products were also tried as a triplet and with opposed spins, in r²SCAN+rVV10.", "cells": "The film is modelled by 5 periodic cells, with no surface, which were chosen from 12 for a low energy and a wide gap. Each was built from chosen groups, with no dangling bond, by Wooten, Winer and Weaire's bond switching on our own rough springs, at a chosen 1.45 g/cm³, so its chemistry is assumed, and a deposited film has more defects. The learned potential PET-MAD-S 1.6 then relaxed each, with or without a brief anneal, and kept whichever of 50 or more local disturbances lowered it, and r²SCAN+rVV10 relaxed it to zero stress. This record uses 3 of them, with their atoms relaxed again in VASP.", "atoms_in_a_cell": {"Si": 27, "C": 18, "O": 45, "H": 54}, "check_against_measurements": "These reactions missed our check against the literature, which is thin, and covers only H₂O and H₂ at Si–O, Ge–O, Si–Si and Si–N. With zero-point energies, r²SCAN+rVV10's lowest energies of reaction were 0.5 to 1.6 eV under four measured enthalpies, in silica, a sodium silicate and amorphous silicon, with one sign right. That mean error of 1.1 eV, or 530% of their size, misses both our first mark of 35% and the looser 0.3 eV that replaced it. Looking afterwards, we found each measured value between our lowest and typical ones, so these quickly made cells' most strained bonds are probably weaker than those that such measurements see. Only two of three measured orders were right, as H₂ came out harder to free from silicon than from its nitride. Two barriers met their mark of 25% on average, which says little: H₂'s release from silicon was 36% too high, and SiO₂'s typical barrier for H₂O matched a value that a model only extrapolates from the growth of cracks.", "known_errors": "In 14 such reactions of small molecules, all four functionals put the top too low against CCSD(T), by 0.16 to 0.23 eV on average (12 to 18%). So their agreement doesn't bound the error, and a rate may be 10³ to 10⁴ times too high at 25 °C, though tunnelling would raise the true one. Their energies of reaction were 0.03 to 0.05 eV off (4 to 8%). At 26 bonds in films, none of them a sulphide or selenide, our second DFT code agreed in r²SCAN+rVV10 to about 0.01 eV (1 to 2%). So did a 2×2×2 mesh, but for In₂O₃ and silicon's Si–Si, where it was 0.05 to 0.08 eV higher (3 to 13%). The search can miss the molecule's lowest pose near a bond, which leaves a barrier too low. The rest is by the learned potential. In a cell twice as wide, tops moved by 0.05 eV on average (3%) and products by 0.08 eV (13%), mostly down. The choice of random bonds leaves a typical value unsure by about 0.2 eV (11% of a top, and 27% of an energy of reaction), and a lowest value depends on these cells' few most strained bonds. In eight cases of silicon's compounds with no metal, a search with twice the effort moved no lowest or median top or energy of reaction by over 0.07 eV (7% of their mean size).", "definitions": "The molecule H–Y splits across one of the film's bonds M–X, to give M–Y and X–H. Here M is Si, X is O, and Y is the molecule's O. Energies over the free gas include the strain of making room in a cell of fixed volume, which a surface would spare, and which can outweigh the bonds' own energies in a dense film or for a large molecule. The molecule reacts alone, inside the film. A second molecule, a surface, a charge or a radical can lower the barrier greatly. Other reactions, as where H goes to an atom that isn't bonded to M, weren't searched, and may be easier or end lower. These products too may lie lower once they have moved further apart. The top is the path's highest saddle, and the barrier counts from the lowest minimum found before it, which is usually the intact molecule near the bond or bound to M. Its way through the film to that minimum isn't included, and may be the slower step. The potential also proposed other forms of the molecule and of the products near the path's two ends, and the ways between those and the path weren't followed. The energy of reaction is that of the products' lowest form found. Where the film relaxed lower once the gas was taken away, energies count from that. Rates are for one bond, by harmonic transition-state theory, with no tunnelling or back reaction. Only the molecule, M, X and X's own H vibrate, none more softly than 60 cm⁻¹. A prefactor goes with the barrier as given, and so holds the zero-point term. The rate at 1 bar is the rate once there times the chance that a molecule is there, in equilibrium with an ideal gas, and free energies have each gas at 1 bar. The film needn't last at these temperatures.", "search": "The cells have 270 such bonds. The potential searched 24 at random, and 24 more whose tops or products were their cell's lowest in a quicker look at the rest. At the random ones it found a saddle at 24. Those counts aren't DFT's.", "summary_eV": {"the lowest top over the free gas": {"r²SCAN+rVV10": 0.83, "r²SCAN": 1.02, "rev-vdW-DF2": 0.86, "PBE0-D3(BJ)": 0.94}, "the barrier at the bond with the lowest top": {"r²SCAN+rVV10": 1.31, "r²SCAN": 1.34, "rev-vdW-DF2": 1.28, "PBE0-D3(BJ)": 1.35}, "the lowest energy of reaction": {"r²SCAN+rVV10": -0.49, "r²SCAN": -0.33, "rev-vdW-DF2": -0.45, "PBE0-D3(BJ)": -0.41}, "a typical top over the free gas": {"r²SCAN+rVV10": 1.38, "r²SCAN": 1.56, "rev-vdW-DF2": 1.35, "PBE0-D3(BJ)": 1.49, "note": "It's over 3 bonds."}, "a typical barrier": {"r²SCAN+rVV10": 1.82, "r²SCAN": 1.84, "rev-vdW-DF2": 1.7, "PBE0-D3(BJ)": 1.84, "note": "It's over 3 bonds."}, "a typical energy of reaction": {"r²SCAN+rVV10": 0.01, "r²SCAN": 0.18, "rev-vdW-DF2": 0.05, "PBE0-D3(BJ)": 0.08, "note": "It's over 3 bonds."}}, "methods_agree_on": {"the sign of the lowest energy of reaction": true, "the sign of a typical energy of reaction": true, "the order of the bonds' tops": true, "the order of their energies of reaction": true}, "bonds": [{"cell": 1, "atoms_M_and_X": [2, 87], "chosen_for": "being typical", "outcome": "The path has one saddle. With the rest of the film held, the reacting atoms have no unstable vibration at the top, so their softest stands in for it, and any rate is rougher. The products' lowest form is 0.27 eV under the path's own end.", "over_the_free_gas_and_the_bare_film_eV": {"before the top": {"r²SCAN+rVV10": -0.35, "r²SCAN": -0.16, "rev-vdW-DF2": -0.22, "PBE0-D3(BJ)": -0.23}, "top": {"r²SCAN+rVV10": 1.46, "r²SCAN": 1.65, "rev-vdW-DF2": 1.41, "PBE0-D3(BJ)": 1.58}, "products": {"r²SCAN+rVV10": 0.07, "r²SCAN": 0.23, "rev-vdW-DF2": 0.12, "PBE0-D3(BJ)": 0.13}}, "barrier_eV": {"r²SCAN+rVV10": 1.81, "r²SCAN": 1.81, "rev-vdW-DF2": 1.63, "PBE0-D3(BJ)": 1.81}, "r²SCAN+rVV10": {"zero-point_energies_to_add_eV": {"before the top": 0.09, "top": 0.03, "products": 0.11}, "bare_film": {"M's_neighbours_Å": "O 1.62, O 1.63, O 1.63, C 1.83", "X's_neighbours_Å": "Si 1.62, Si 1.62", "angles_at_X_from_M_degrees": [150], "distances_Å": {"M–X": 1.62}, "Bader_charges": {"M": 3.16, "X": -1.64}, "gap_at_Γ_eV": {"r²SCAN+rVV10": 6.13, "PBE0-D3(BJ)": 7.91}}, "before the top": {"distances_Å": {"M–X": 1.62, "M–Y": 3.3, "Y–H": 0.97, "X–H": 3.47}, "Bader_charges": {"M": 3.16, "X": -1.63, "Y": -1.26, "H": 0.61}, "Y's_neighbours_Å": "H 0.97, H 0.97", "gap_at_Γ_eV": {"r²SCAN+rVV10": 5.68, "PBE0-D3(BJ)": 7.66}}, "top": {"distances_Å": {"M–X": 1.94, "M–Y": 1.8, "Y–H": 1.37, "X–H": 1.07}, "Bader_charges": {"M": 3.14, "X": -1.53, "Y": -1.4, "H": 0.66}, "gap_at_Γ_eV": {"r²SCAN+rVV10": 5.71, "PBE0-D3(BJ)": 7.49}}, "products": {"distances_Å": {"M–X": 3.27, "M–Y": 1.62, "Y–H": 3.06, "X–H": 0.98}, "Bader_charges": {"M": 3.15, "X": -1.5, "Y": -1.47, "H": 0.69}, "Y's_neighbours_Å": "H 0.98, Si 1.62", "gap_at_Γ_eV": {"r²SCAN+rVV10": 6.08, "PBE0-D3(BJ)": 7.89}}, "atoms_about_M_at_the_top_Å": "Si(M) 0.00 0.00 0.00; O 0.00 -1.62 0.22; O 1.24 0.45 1.09; O(Y) -0.91 0.06 -1.56; C -1.32 0.99 0.88; O(X) 1.28 0.19 -1.44; H(H) 0.37 0.29 -1.99; H -1.71 0.60 -1.64; H -1.38 0.65 1.91; H -1.05 2.06 0.92; H -2.32 0.91 0.43; Si -1.01 -2.67 0.91; Si 2.39 -0.58 -2.42; H -0.05 2.52 -2.78; O 2.21 -2.17 -2.37; H -1.53 -2.21 -2.84; O 3.86 -0.13 -2.01; O 1.97 -0.02 -3.90", "rates": {"25 °C": {"log10_prefactor_per_s": 13.1, "log10_rate_once_there_per_s": -17.5, "log10_rate_at_1_bar_per_s": -20.2, "its_range_over_the_methods": [-23.3, -19.2], "free_energy_of_reaction_eV": 0.63}, "400 °C": {"log10_prefactor_per_s": 12.3, "log10_rate_once_there_per_s": -1.3, "log10_rate_at_1_bar_per_s": -6.4, "its_range_over_the_methods": [-7.8, -6.0], "free_energy_of_reaction_eV": 1.24}, "900 °C": {"log10_prefactor_per_s": 12.0, "log10_rate_once_there_per_s": 4.2, "log10_rate_at_1_bar_per_s": -1.5, "its_range_over_the_methods": [-2.3, -1.3], "free_energy_of_reaction_eV": 2.02}}}}, {"cell": 1, "atoms_M_and_X": [22, 89], "chosen_for": "a low top", "outcome": "The path has one saddle. The barrier counts from another minimum of the molecule's, which lies 0.02 eV under the path's start.", "over_the_free_gas_and_the_bare_film_eV": {"before the top": {"r²SCAN+rVV10": -0.25, "r²SCAN": -0.05, "rev-vdW-DF2": -0.11, "PBE0-D3(BJ)": -0.11}, "top": {"r²SCAN+rVV10": 0.89, "r²SCAN": 1.09, "rev-vdW-DF2": 0.91, "PBE0-D3(BJ)": 1.0}, "products": {"r²SCAN+rVV10": -0.18, "r²SCAN": 0.01, "rev-vdW-DF2": -0.08, "PBE0-D3(BJ)": -0.1}}, "barrier_eV": {"r²SCAN+rVV10": 1.15, "r²SCAN": 1.14, "rev-vdW-DF2": 1.02, "PBE0-D3(BJ)": 1.11}, "r²SCAN+rVV10": {"zero-point_energies_to_add_eV": {"before the top": 0.09, "top": 0.01, "products": 0.1}, "top's_imaginary_wavenumber_with_the_rest_of_the_film_held_per_cm": 680, "bare_film": {"M's_neighbours_Å": "O 1.61, O 1.61, O 1.62, O 1.62", "X's_neighbours_Å": "Si 1.61, Si 1.64", "angles_at_X_from_M_degrees": [133], "distances_Å": {"M–X": 1.61}, "Bader_charges": {"M": 3.27, "X": -1.63}, "gap_at_Γ_eV": {"r²SCAN+rVV10": 6.13, "PBE0-D3(BJ)": 7.91}}, "before the top": {"distances_Å": {"M–X": 1.61, "M–Y": 3.18, "Y–H": 0.97, "X–H": 2.96}, "Bader_charges": {"M": 3.27, "X": -1.63, "Y": -1.27, "H": 0.63}, "Y's_neighbours_Å": "H 0.97, H 0.97", "gap_at_Γ_eV": {"r²SCAN+rVV10": 5.96, "PBE0-D3(BJ)": 7.82}}, "top": {"distances_Å": {"M–X": 1.79, "M–Y": 1.8, "Y–H": 1.37, "X–H": 1.1}, "Bader_charges": {"M": 3.27, "X": -1.55, "Y": -1.37, "H": 0.67}, "gap_at_Γ_eV": {"r²SCAN+rVV10": 6.04, "PBE0-D3(BJ)": 7.87}}, "products": {"distances_Å": {"M–X": 3.44, "M–Y": 1.62, "Y–H": 1.84, "X–H": 0.97}, "Bader_charges": {"M": 3.26, "X": -1.48, "Y": -1.49, "H": 0.66}, "Y's_neighbours_Å": "H 0.98, Si 1.62", "gap_at_Γ_eV": {"r²SCAN+rVV10": 5.9, "PBE0-D3(BJ)": 7.71}}, "atoms_about_M_at_the_top_Å": "Si(M) 0.00 0.00 0.00; O 1.40 0.74 -0.41; O -1.20 0.99 0.51; O -0.60 -0.22 -1.57; O(X) 0.06 -1.78 0.16; O(Y) 0.47 -0.31 1.71; H(H) 0.29 -1.58 1.21; H -0.07 0.12 2.38; Si 0.48 -3.05 -0.86; O 1.93 -2.65 -1.45; C -0.76 -3.27 -2.19; H -2.40 -3.06 1.24; H 2.16 -0.05 3.53; O -1.20 -2.16 3.55; O 0.54 -4.34 0.11", "rates": {"25 °C": {"log10_prefactor_per_s": 13.4, "log10_rate_once_there_per_s": -6.0, "log10_rate_at_1_bar_per_s": -10.2, "its_range_over_the_methods": [-13.5, -10.2], "free_energy_of_reaction_eV": 0.37}, "400 °C": {"log10_prefactor_per_s": 12.4, "log10_rate_once_there_per_s": 3.8, "log10_rate_at_1_bar_per_s": -1.9, "its_range_over_the_methods": [-3.4, -1.9], "free_energy_of_reaction_eV": 0.98}, "900 °C": {"log10_prefactor_per_s": 12.1, "log10_rate_once_there_per_s": 7.2, "log10_rate_at_1_bar_per_s": 1.1, "its_range_over_the_methods": [0.2, 1.1], "free_energy_of_reaction_eV": 1.74}}}}, {"cell": 1, "atoms_M_and_X": [25, 53], "chosen_for": "being typical", "outcome": "The path has one saddle. The products' lowest form is 0.18 eV under the path's own end.", "over_the_free_gas_and_the_bare_film_eV": {"before the top": {"r²SCAN+rVV10": -0.5, "r²SCAN": -0.31, "rev-vdW-DF2": -0.41, "PBE0-D3(BJ)": -0.4}, "top": {"r²SCAN+rVV10": 1.36, "r²SCAN": 1.55, "rev-vdW-DF2": 1.32, "PBE0-D3(BJ)": 1.47}, "products": {"r²SCAN+rVV10": -0.07, "r²SCAN": 0.11, "rev-vdW-DF2": -0.05, "PBE0-D3(BJ)": 0.01}}, "barrier_eV": {"r²SCAN+rVV10": 1.86, "r²SCAN": 1.86, "rev-vdW-DF2": 1.73, "PBE0-D3(BJ)": 1.87}, "r²SCAN+rVV10": {"zero-point_energies_to_add_eV": {"before the top": 0.08, "top": 0.0, "products": 0.1}, "top's_imaginary_wavenumber_with_the_rest_of_the_film_held_per_cm": 474, "bare_film": {"M's_neighbours_Å": "O 1.62, O 1.62, O 1.63, C 1.85", "X's_neighbours_Å": "Si 1.60, Si 1.63", "angles_at_X_from_M_degrees": [145], "distances_Å": {"M–X": 1.63}, "Bader_charges": {"M": 3.15, "X": -1.64}, "gap_at_Γ_eV": {"r²SCAN+rVV10": 6.13, "PBE0-D3(BJ)": 7.91}}, "before the top": {"distances_Å": {"M–X": 1.63, "M–Y": 3.78, "Y–H": 0.97, "X–H": 3.4}, "Bader_charges": {"M": 3.15, "X": -1.64, "Y": -1.24, "H": 0.62}, "Y's_neighbours_Å": "H 0.97, H 0.97", "gap_at_Γ_eV": {"r²SCAN+rVV10": 5.83, "PBE0-D3(BJ)": 7.88}}, "top": {"distances_Å": {"M–X": 2.0, "M–Y": 1.85, "Y–H": 1.12, "X–H": 1.29}, "Bader_charges": {"M": 3.15, "X": -1.56, "Y": -1.39, "H": 0.66}, "gap_at_Γ_eV": {"r²SCAN+rVV10": 5.54, "PBE0-D3(BJ)": 7.3}}, "products": {"distances_Å": {"M–X": 3.02, "M–Y": 1.63, "Y–H": 2.9, "X–H": 0.97}, "Bader_charges": {"M": 3.14, "X": -1.48, "Y": -1.46, "H": 0.67}, "Y's_neighbours_Å": "H 0.97, Si 1.63", "gap_at_Γ_eV": {"r²SCAN+rVV10": 6.08, "PBE0-D3(BJ)": 7.91}}, "atoms_about_M_at_the_top_Å": "Si(M) 0.00 0.00 0.00; O 1.62 -0.09 -0.10; O -0.75 1.00 -1.05; O(Y) -0.94 -0.24 1.57; C -0.57 -1.69 -0.62; O(X) 0.23 1.60 1.18; H(H) -0.59 0.81 1.79; H -1.88 -0.25 1.32; H -0.33 -1.80 -1.68; H -1.66 -1.79 -0.52; H -0.11 -2.52 -0.08; Si -2.33 1.24 -1.33; O -3.12 0.48 -0.10; Si 1.12 2.68 1.95; O 2.69 2.29 1.92; O 0.65 2.68 3.51; O 0.94 4.19 1.41", "rates": {"25 °C": {"log10_prefactor_per_s": 13.2, "log10_rate_once_there_per_s": -18.2, "log10_rate_at_1_bar_per_s": -18.3, "its_range_over_the_methods": [-20.9, -17.2], "free_energy_of_reaction_eV": 0.47}, "400 °C": {"log10_prefactor_per_s": 12.3, "log10_rate_once_there_per_s": -1.6, "log10_rate_at_1_bar_per_s": -5.2, "its_range_over_the_methods": [-6.6, -4.9], "free_energy_of_reaction_eV": 1.06}, "900 °C": {"log10_prefactor_per_s": 11.9, "log10_rate_once_there_per_s": 4.0, "log10_rate_at_1_bar_per_s": -0.7, "its_range_over_the_methods": [-1.5, -0.5], "free_energy_of_reaction_eV": 1.81}}}}, {"cell": 3, "atoms_M_and_X": [9, 75], "chosen_for": "being typical", "outcome": "The path has one saddle. The products' lowest form is 0.20 eV under the path's own end.", "over_the_free_gas_and_the_bare_film_eV": {"before the top": {"r²SCAN+rVV10": -0.48, "r²SCAN": -0.34, "rev-vdW-DF2": -0.44, "PBE0-D3(BJ)": -0.43}, "top": {"r²SCAN+rVV10": 1.32, "r²SCAN": 1.5, "rev-vdW-DF2": 1.31, "PBE0-D3(BJ)": 1.42}, "products": {"r²SCAN+rVV10": 0.03, "r²SCAN": 0.2, "rev-vdW-DF2": 0.07, "PBE0-D3(BJ)": 0.09}}, "barrier_eV": {"r²SCAN+rVV10": 1.79, "r²SCAN": 1.84, "rev-vdW-DF2": 1.75, "PBE0-D3(BJ)": 1.85}, "r²SCAN+rVV10": {"zero-point_energies_to_add_eV": {"before the top": 0.08, "top": 0.02, "products": 0.1}, "top's_imaginary_wavenumber_with_the_rest_of_the_film_held_per_cm": 269, "bare_film": {"M's_neighbours_Å": "O 1.61, O 1.61, O 1.61, O 1.62", "X's_neighbours_Å": "Si 1.61, Si 1.62", "angles_at_X_from_M_degrees": [145], "distances_Å": {"M–X": 1.61}, "Bader_charges": {"M": 3.27, "X": -1.64}, "gap_at_Γ_eV": {"r²SCAN+rVV10": 6.12, "PBE0-D3(BJ)": 7.88}}, "before the top": {"distances_Å": {"M–X": 1.61, "M–Y": 3.84, "Y–H": 0.97, "X–H": 4.14}, "Bader_charges": {"M": 3.27, "X": -1.64, "Y": -1.27, "H": 0.63}, "Y's_neighbours_Å": "H 0.97, H 0.97", "gap_at_Γ_eV": {"r²SCAN+rVV10": 5.8, "PBE0-D3(BJ)": 7.87}}, "top": {"distances_Å": {"M–X": 1.84, "M–Y": 1.84, "Y–H": 1.39, "X–H": 1.07}, "Bader_charges": {"M": 3.27, "X": -1.55, "Y": -1.37, "H": 0.67}, "gap_at_Γ_eV": {"r²SCAN+rVV10": 6.05, "PBE0-D3(BJ)": 7.86}}, "products": {"distances_Å": {"M–X": 3.33, "M–Y": 1.61, "Y–H": 2.82, "X–H": 0.97}, "Bader_charges": {"M": 3.25, "X": -1.46, "Y": -1.5, "H": 0.66}, "Y's_neighbours_Å": "H 0.98, Si 1.61", "gap_at_Γ_eV": {"r²SCAN+rVV10": 6.12, "PBE0-D3(BJ)": 7.9}}, "atoms_about_M_at_the_top_Å": "Si(M) 0.00 0.00 0.00; O 1.05 -1.26 0.03; O 0.69 1.49 -0.16; O -0.60 -0.19 -1.55; O(Y) 0.09 0.06 1.83; O(X) -1.73 -0.02 0.63; H(H) -1.27 -0.09 1.60; H 0.73 -0.55 2.21; Si 0.76 2.72 0.88; Si -3.18 0.81 0.58; O -2.91 2.34 0.15; O 1.77 2.52 2.12; H -1.23 -1.30 3.66; O -4.17 0.08 -0.42; O -3.70 0.74 2.09", "rates": {"25 °C": {"log10_prefactor_per_s": 12.5, "log10_rate_once_there_per_s": -17.8, "log10_rate_at_1_bar_per_s": -18.0, "its_range_over_the_methods": [-20.6, -17.6], "free_energy_of_reaction_eV": 0.58}, "400 °C": {"log10_prefactor_per_s": 11.7, "log10_rate_once_there_per_s": -1.7, "log10_rate_at_1_bar_per_s": -5.2, "its_range_over_the_methods": [-6.5, -5.1], "free_energy_of_reaction_eV": 1.19}, "900 °C": {"log10_prefactor_per_s": 11.4, "log10_rate_once_there_per_s": 3.7, "log10_rate_at_1_bar_per_s": -0.8, "its_range_over_the_methods": [-1.6, -0.8], "free_energy_of_reaction_eV": 1.95}}}}, {"cell": 3, "atoms_M_and_X": [11, 79], "chosen_for": "low products", "outcome": "The path has one saddle.", "over_the_free_gas_and_the_bare_film_eV": {"before the top": {"r²SCAN+rVV10": -0.4, "r²SCAN": -0.24, "rev-vdW-DF2": -0.31, "PBE0-D3(BJ)": -0.34}, "top": {"r²SCAN+rVV10": 1.28, "r²SCAN": 1.45, "rev-vdW-DF2": 1.26, "PBE0-D3(BJ)": 1.38}, "products": {"r²SCAN+rVV10": -0.49, "r²SCAN": -0.33, "rev-vdW-DF2": -0.45, "PBE0-D3(BJ)": -0.41}}, "barrier_eV": {"r²SCAN+rVV10": 1.68, "r²SCAN": 1.69, "rev-vdW-DF2": 1.57, "PBE0-D3(BJ)": 1.72}, "r²SCAN+rVV10": {"zero-point_energies_to_add_eV": {"before the top": 0.07, "top": -0.01, "products": 0.1}, "top's_imaginary_wavenumber_with_the_rest_of_the_film_held_per_cm": 453, "bare_film": {"M's_neighbours_Å": "O 1.61, O 1.64, O 1.64, C 1.84", "X's_neighbours_Å": "Si 1.63, Si 1.64", "angles_at_X_from_M_degrees": [140], "distances_Å": {"M–X": 1.64}, "Bader_charges": {"M": 3.16, "X": -1.65}, "gap_at_Γ_eV": {"r²SCAN+rVV10": 6.12, "PBE0-D3(BJ)": 7.88}}, "before the top": {"distances_Å": {"M–X": 1.64, "M–Y": 4.19, "Y–H": 0.97, "X–H": 4.9}, "Bader_charges": {"M": 3.16, "X": -1.65, "Y": -1.23, "H": 0.61}, "Y's_neighbours_Å": "H 0.97, H 0.97", "gap_at_Γ_eV": {"r²SCAN+rVV10": 6.12, "PBE0-D3(BJ)": 7.89}}, "top": {"distances_Å": {"M–X": 1.9, "M–Y": 1.86, "Y–H": 1.34, "X–H": 1.09}, "Bader_charges": {"M": 3.15, "X": -1.56, "Y": -1.36, "H": 0.66}, "gap_at_Γ_eV": {"r²SCAN+rVV10": 5.81, "PBE0-D3(BJ)": 7.57}}, "products": {"distances_Å": {"M–X": 3.68, "M–Y": 1.65, "Y–H": 1.76, "X–H": 0.98}, "Bader_charges": {"M": 3.16, "X": -1.5, "Y": -1.47, "H": 0.67}, "Y's_neighbours_Å": "H 0.97, Si 1.65", "gap_at_Γ_eV": {"r²SCAN+rVV10": 6.14, "PBE0-D3(BJ)": 7.95}}, "atoms_about_M_at_the_top_Å": "Si(M) 0.00 0.00 0.00; O -1.46 -0.64 -0.28; O 0.75 -0.15 -1.51; O(Y) -0.09 -0.10 1.86; C -0.04 1.87 0.06; O(X) 1.05 -1.47 0.59; H(H) 0.75 -1.09 1.58; H 0.19 0.69 2.34; H -0.83 2.19 0.74; H -0.23 2.29 -0.93; H 0.91 2.29 0.43; Si 2.07 -2.73 0.20; H -1.96 -2.02 2.53; O 1.29 -3.69 -0.86; O 3.38 -2.12 -0.50; H 1.65 -1.42 3.72; C 2.47 -3.70 1.70", "rates": {"25 °C": {"log10_prefactor_per_s": 13.0, "log10_rate_once_there_per_s": -15.4, "log10_rate_at_1_bar_per_s": -16.3, "its_range_over_the_methods": [-19.1, -15.9], "free_energy_of_reaction_eV": 0.06}, "400 °C": {"log10_prefactor_per_s": 12.0, "log10_rate_once_there_per_s": -0.6, "log10_rate_at_1_bar_per_s": -4.4, "its_range_over_the_methods": [-5.7, -4.3], "free_energy_of_reaction_eV": 0.67}, "900 °C": {"log10_prefactor_per_s": 11.7, "log10_rate_once_there_per_s": 4.5, "log10_rate_at_1_bar_per_s": -0.2, "its_range_over_the_methods": [-0.9, -0.1], "free_energy_of_reaction_eV": 1.44}}}}, {"cell": 3, "atoms_M_and_X": [17, 85], "chosen_for": "a low top", "outcome": "The path has one saddle. The barrier counts from another minimum of the molecule's, which lies 0.06 eV under the path's start.", "over_the_free_gas_and_the_bare_film_eV": {"before the top": {"r²SCAN+rVV10": -0.48, "r²SCAN": -0.32, "rev-vdW-DF2": -0.41, "PBE0-D3(BJ)": -0.4}, "top": {"r²SCAN+rVV10": 0.83, "r²SCAN": 1.02, "rev-vdW-DF2": 0.86, "PBE0-D3(BJ)": 0.94}, "products": {"r²SCAN+rVV10": -0.37, "r²SCAN": -0.23, "rev-vdW-DF2": -0.25, "PBE0-D3(BJ)": -0.31}}, "barrier_eV": {"r²SCAN+rVV10": 1.31, "r²SCAN": 1.34, "rev-vdW-DF2": 1.28, "PBE0-D3(BJ)": 1.35}, "r²SCAN+rVV10": {"zero-point_energies_to_add_eV": {"before the top": 0.08, "top": 0.0, "products": 0.08}, "top's_imaginary_wavenumber_with_the_rest_of_the_film_held_per_cm": 821, "bare_film": {"M's_neighbours_Å": "O 1.61, O 1.63, O 1.63, O 1.63", "X's_neighbours_Å": "Si 1.63, Si 1.65", "angles_at_X_from_M_degrees": [126], "distances_Å": {"M–X": 1.63}, "Bader_charges": {"M": 3.26, "X": -1.64}, "gap_at_Γ_eV": {"r²SCAN+rVV10": 6.12, "PBE0-D3(BJ)": 7.88}}, "before the top": {"distances_Å": {"M–X": 1.63, "M–Y": 4.3, "Y–H": 0.97, "X–H": 2.14}, "Bader_charges": {"M": 3.26, "X": -1.64, "Y": -1.26, "H": 0.62}, "Y's_neighbours_Å": "H 0.97, H 0.97", "gap_at_Γ_eV": {"r²SCAN+rVV10": 5.71, "PBE0-D3(BJ)": 7.76}}, "top": {"distances_Å": {"M–X": 1.93, "M–Y": 1.79, "Y–H": 1.16, "X–H": 1.25}, "Bader_charges": {"M": 3.26, "X": -1.57, "Y": -1.41, "H": 0.67}, "gap_at_Γ_eV": {"r²SCAN+rVV10": 6.1, "PBE0-D3(BJ)": 7.93}}, "products": {"distances_Å": {"M–X": 3.41, "M–Y": 1.62, "Y–H": 3.5, "X–H": 0.97}, "Bader_charges": {"M": 3.26, "X": -1.45, "Y": -1.47, "H": 0.64}, "Y's_neighbours_Å": "H 0.97, Si 1.62", "gap_at_Γ_eV": {"r²SCAN+rVV10": 6.08, "PBE0-D3(BJ)": 7.86}}, "atoms_about_M_at_the_top_Å": "Si(M) 0.00 0.00 0.00; O 0.32 0.91 -1.31; O 1.34 -0.74 0.59; O -0.73 -1.27 -0.79; O(Y) -1.40 0.17 1.09; O(X) 0.30 1.48 1.20; H(H) -0.77 0.98 1.62; H -1.76 -0.65 1.48; Si 1.41 2.67 1.25; O -1.95 -2.50 1.17; O 1.82 2.90 -0.33; C 2.86 2.26 2.30; O 0.69 3.99 1.86", "rates": {"25 °C": {"log10_prefactor_per_s": 13.1, "log10_rate_once_there_per_s": -9.0, "log10_rate_at_1_bar_per_s": -9.2, "its_range_over_the_methods": [-11.9, -9.2], "free_energy_of_reaction_eV": 0.14}, "400 °C": {"log10_prefactor_per_s": 12.2, "log10_rate_once_there_per_s": 2.3, "log10_rate_at_1_bar_per_s": -1.2, "its_range_over_the_methods": [-2.6, -1.2], "free_energy_of_reaction_eV": 0.71}, "900 °C": {"log10_prefactor_per_s": 11.8, "log10_rate_once_there_per_s": 6.2, "log10_rate_at_1_bar_per_s": 1.5, "its_range_over_the_methods": [0.8, 1.5], "free_energy_of_reaction_eV": 1.42}}}}], "run_times": ["r²SCAN+rVV10 relaxation of the film alone, in VASP, 3 runs (144 atoms): 359 to 637 s each on 16 vCPUs (AMD EPYC, Intel Xeon).", "a search for the reaction's paths with the learned potential PET-MAD and D3(BJ), 3 runs (147 atoms): 5,798 to 7,103 s each on 8 vCPUs (AMD EPYC).", "r²SCAN+rVV10 search for the saddle and its two sides, in VASP, with the learned potential PET-MAD choosing the steps, 6 runs (147 atoms): 1,961 to 3,272 s each on 16 vCPUs (AMD EPYC, Intel Xeon).", "r²SCAN+rVV10 relaxation of the products, in VASP, with the learned potential PET-MAD choosing the steps, 6 runs (147 atoms): 212 to 738 s each on 16 vCPUs (AMD EPYC).", "single points in r²SCAN+rVV10, then rev-vdW-DF2, then r²SCAN, then PBE0-D3(BJ), in VASP, 21 runs (3 to 147 atoms): 158 to 2,020 s each on 16 vCPUs (AMD EPYC, Intel Xeon).", "r²SCAN+rVV10 vibrations of the reacting atoms, by finite differences, in VASP, 24 runs (144 to 147 atoms): 597 to 2,253 s each on 16 vCPUs (AMD EPYC, Intel Xeon).", "r²SCAN+rVV10 single points with no spin, opposed spins and as a triplet, in VASP, 12 runs (147 atoms): 487 to 1,590 s each on 16 vCPUs (AMD EPYC, Intel Xeon).", "r²SCAN+rVV10 relaxation of the film once the gas is taken out, in VASP, with the learned potential PET-MAD choosing the steps, 6 runs (144 atoms): 260 to 508 s each on 16 vCPUs (AMD EPYC).", "r²SCAN+rVV10 relaxation and vibrations of the free gas, in VASP (3 atoms): 507 s on 16 vCPUs (Intel Xeon)."]}